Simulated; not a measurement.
{"formula": "BaRu2Xe5F22", "space_group": "Fmmm", "property": "refractive index and optical absorption", "method": {"name": "r²SCAN by independent particles, moved to HSE06's gap, without excitons, local fields, phonons or spin–orbit coupling", "program": "dft", "known_error": "We have no test on magnets, and in our tests on 54 other crystals with direct gaps over 1.2 eV, it missed the refractive index measured below the gap by 3% on average."}, "notes": ["In a magnet one shift for all transitions is crude, and those within an ion's own shell, which colour many such crystals, are missing. If p, d or f levels of Xe form a band edge, spin–orbit coupling mixes them, which can brighten a weak or forbidden transition, though not one that parity forbids, and can shrink the spread between polarisations.", "Spin–orbit coupling, which is left out, may change the gap and this spectrum.", "The onsets share the error of HSE06's gap. In our one test on a magnet of a 4d or 5d metal HSE06's gap was about 2 eV wider than the measured one, and in 44 magnetic insulators of 3d metals it missed by 0.7 eV on average.", "The remaining notes are on the crystal's structure and ground state.", "The magnetic orders were compared without spin–orbit coupling, which is strong on Ru, and can change which is lowest.", "r²SCAN can choose the wrong magnetic order, or give one to a crystal that really has none."], "caution": "The crystal's structure or ground state is in some doubt; see the notes after the results.", "structure": {"cell": {"a": 12.15, "b": 13.731, "c": 13.65}, "sites": [["Ba", "4a", 0, 0, 0], ["Ru", "8d", 0.25, 0, 0.25], ["Xe", "4b", 0, 0, 0.5], ["Xe", "8c", 0, 0.25, 0.25], ["Xe", "8e", 0.25, 0.25, 0], ["F", "8h", 0, 0.3539, 0], ["F", "16m", 0, 0.1784, 0.121], ["F", "16n", 0.1232, 0, 0.1717], ["F", "16o", 0.1857, 0.1149, 0], ["F", "32p", 0.1862, 0.0961, 0.3279]], "relaxed_in": "r²SCAN", "starting_structure": "a calculated one from the Materials Project"}, "values": {"refractive_index_at_long_wavelengths": 1.68, "electronic_permittivity": 2.81, "refractive_index_at_589_nm": 1.71, "refractive_index_at_589_nm_by_polarisation": {"along a": 1.6, "along b": 1.83, "along c": 1.7}, "birefringence_at_long_wavelengths": 0.207, "birefringence_at_589_nm": 0.225, "abbe_number": 25, "onset_of_direct_absorption_at_1_per_μm_eV": 3.59, "onset_above_band_gap_eV": 0.23, "onset_of_direct_absorption_at_10_per_μm_eV": 5.06, "direct_absorption_at_589_nm_per_μm": 0, "efficiency_of_an_ideal_solar_cell_0.5_μm_thick_by_direct_absorption_percent": 0.8}, "ground_state": {"method": "r²SCAN", "program": "dft", "energy_above_hull_meV_per_atom": 0, "magnetic_order": "ferromagnetic", "kind_of_order_is_decided_in_this_method": false}, "notes_on_the_results": {"notes": ["Every transition is moved up by 1.09 eV, which makes the least direct gap 3.38 eV, as in HSE06. That is also its band gap, to within 0.02 eV.", "The transition across r²SCAN's least direct gap, at Γ, is forbidden or nearly so: its Kane energy 2|p|²/m is under 0.01 eV. The first transition at that point whose mean Kane energy is 1 eV or more lies 1.88 eV higher.", "Some polarisation reaches 1 per μm at 3.55 eV, and at 3.88 eV all of them do, a spread of 0.33 eV. By axis, it is first reached at 3.56 eV along a, 3.85 eV along b and 3.55 eV along c. In between, the strongest absorption falls back to 0.13 per μm, at 3.82 eV.", "Up to 10 eV, the mean ε₂, smoothed by 0.1 eV, has 5 peaks, of which the lowest in energy and the most prominent are 0.42 at 4.0 eV, 3.2 at 5.5 eV, 7.9 at 7.1 eV and 2.0 at 9.6 eV.", "The remaining notes are on the crystal's structure and ground state.", "The magnetic order is undecided, since the lowest states are too close to rank with confidence.", "The gap depends on the order: in r²SCAN and on the same k-points, another state, with opposed spins and no net moment, has a gap that is 0.06 eV wider.", "Without a U, the gap in r²SCAN of a compound with moments on an open d shell can be several times too narrow."]}, "run_times": {"this_property": ["HSE06 single point with band energies (30 atoms, 16 k-points, bands at 1 k-point, spin-polarised): 88 s on 16 vCPUs (AMD EPYC).", "r²SCAN single point with independent-particle optics, 2 runs (30 atoms, 4×4×4 k-mesh, spin-polarised): 58 s (1 k-point for the optics, 62 empty bands) and 15 min (126 empty bands, k·p interpolation between the k-points) on 16 vCPUs (AMD EPYC).", "Together these used 4.7 vCPU-hours."]}}